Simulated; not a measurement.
{"formula": "La3Au4Ga4", "space_group": "Immm", "property": "Mössbauer parameters", "of": {"nucleus": "197Au"}, "method": {"name": "r²SCAN", "program": "our DFT code", "known_error": "Those of linear gold(I) were 11 to 38% too small, and those of square-planar gold(III) up to 1.9 mm/s off, most of all where the measured one is near zero."}, "notes": ["Spin–orbit coupling is left out, which can move the gradients at and beside Au. In our tests it moved some heavy elements' by next to nothing, and Bi's in Bi₂Se₃ by over half.", "The line was fitted to shifts from −1.47 to +2.45 mm/s, so one outside that range may be further off."], "caution": "Some of these results are doubtful; see the notes after them.", "values": {"sites": {"Au1": {"isomer_shift_mm_per_s": null, "quadrupole_splitting_mm_per_s": 4.6, "Vzz_1e21_V_per_m2": 43.3, "asymmetry": 0.07, "Vzz_axis": "along a"}, "Au2": {"isomer_shift_mm_per_s": null, "quadrupole_splitting_mm_per_s": 0.31, "Vzz_1e21_V_per_m2": 2.79, "asymmetry": 0.53, "Vzz_axis": "along b"}}}, "structure": {"cell": {"a": 4.205, "b": 4.44, "c": 26.925}, "sites": [["La", "2a", 0, 0, 0], ["La", "4j", 0.5, 0, 0.35], ["Au", "4i", 0, 0, 0.4482], ["Au", "4j", 0.5, 0, 0.1944], ["Ga", "4i", 0, 0, 0.2516], ["Ga", "4j", 0.5, 0, 0.0991]], "relaxed_in": "r²SCAN", "starting_structure": "a calculated one from the Alexandria database"}, "ground_state": {"method": "r²SCAN", "program": "our DFT code", "energy_above_hull_meV_per_atom": 32, "magnetic_order": "none"}, "repeats": [{"of": "a Mössbauer calculation", "report": ["Where the record gives no value, any figure that this repeat has for it isn't a value either.", "Mössbauer parameters of ¹⁹⁷Au, by VASP in r²SCAN, for the crystal at rest and without moments. Every atom is held where it was in our DFT code's calculation of the quadrupole splitting.", "Au1: quadrupole splitting +4.81 mm/s, from Vzz = +45.3 along a and η = 0.03.", "Au2: quadrupole splitting −0.36 mm/s, from Vzz = −2.99 along c (towards a neighbouring Ga) and η = 0.88 (a coarser mesh of k-points changes it by 0.06 mm/s).", "The isomer shift isn't repeated, since VASP gives no density at a nucleus.", "Vzz is in 10²¹ V/m², and the splitting is for Q = +547 mb.", "Spin–orbit coupling is left out, which can move the gradients at and beside Au.", "The number of sites follows from the structure, which the repeat holds, so it isn't checked.", "In our repeats of about 150 crystals, VASP's gradients of over 10²¹ V/m² at Os to Hg differed in size from those of our DFT code by a median 19%, and were the larger four times in five."]}], "notes_on_the_results": {"notes": ["The parameters are for atoms at rest. Velocities are for the γ ray of 77.3 keV. The splitting has the sign of eQVzz, for the ground level's tabulated quadrupole moment Q of +547 mb (Stone, IAEA, INDC(NDS)-0833, 2021). A site's number counts its element's sites in the structure's order.", "At Au1 the isomer shift comes out as +5.01 mm/s.", "At Au2 the isomer shift comes out as +4.77 mm/s.", "At Au2, a coarser mesh of k-points changes the quadrupole splitting by 0.06 mm/s.", "By Löwdin's projections in our DFT code, Au1's d orbitals hold 9.58 electrons, and dxy + dx²−y² − (dxz + dyz)/2 − dz² is −0.04, with z along the axis of Vzz; Au2's d orbitals hold 9.50 electrons, and dxy + dx²−y² − (dxz + dyz)/2 − dz² is +0.01, with z along the axis of Vzz. These counts move charge from anions to cations, so they compare only between sites with like neighbours, and to about 0.03 electron. A positive imbalance makes Vzz more positive, but uneven p orbitals, which aren't counted, often outweigh it.", "The isomer shift is against a source in Pt, from the density at the nucleus by a straight line that is fitted to the measured shifts of 12 sites. It misses those by nearly a fifth of their range, so the shift isn't given as a value."]}, "run_times": {"this_property": ["Our DFT code, r²SCAN single point with electric field gradients (11 atoms, 880 k-points): 2.8 min on 4 vCPUs (Intel Xeon).", "Our DFT code, r²SCAN single point with electric field gradients on a coarser k-mesh as a check (11 atoms, 400 k-points): 80 s on 4 vCPUs (Intel Xeon).", "Our DFT code, r²SCAN single point (11 atoms, 400 k-points): 18 s on 16 vCPUs (AMD EPYC).", "Together these used 21 vCPU-minutes."]}}